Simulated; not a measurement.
{"formula": "C11H9NO4", "space_group": "P-1", "property": "effective masses", "method": {"name": "r²SCAN+rVV10 without spin–orbit coupling or phonons, as the bare bands' conductivity masses, averaged over each edge's carriers at 300 K", "program": "The DFT code and BoltzTraP2 26.3.1", "known_error": "We have no test on crystals of molecules, whose masses depend strongly on the functional, and whose real carriers often hop as small polarons."}, "notes": ["A carrier's mass is the harmonic mean over directions.", "The distance to the next band is the least at one k-point, among the states within 0.1 eV of the edge.", "Coordinates of k are in the reciprocal axes of the conventional cell.", "The remaining notes are on the crystal's structure and ground state.", "In a crystal of molecules, the gap in r²SCAN+rVV10 was typically 35 to 45% narrower than by G₀W₀ in our tests."], "values": {"electron_mass_mₑ": 2.8, "electron_masses_by_direction_mₑ": {"at 18° from [1−11]": 1.4, "at 22° from [11−1]": 3.5, "at 5° from [1−1−1]": 28}, "electron_density_of_states_mass_mₑ": 4.6, "effective_density_of_conduction_states_at_300_K_per_cm3": 2.5e+20, "conduction_bottom_at": "zone-boundary point k = (0.5, 0, 0)", "distance_to_the_next_conduction_band_eV": 0.05, "hole_mass_mₑ": 2.1, "hole_masses_by_direction_mₑ": {"at 6° from the normal to the bc plane": 1.1, "at 5° from c": 2.0, "at 3° from the normal to the ac plane": 16}, "hole_density_of_states_mass_mₑ": 2.5, "effective_density_of_valence_states_at_300_K_per_cm3": 9.9e+19, "valence_top_at": "zone-boundary point k = (0.5, 0, 0)", "distance_to_the_next_valence_band_eV": 0.26}, "structure": {"cell": {"a": 5.333, "b": 9.663, "c": 9.537, "alpha": 73.06, "beta": 77.23, "gamma": 81.7}, "sites": [["C", "2i", 0.0226, 0.1249, 0.2519], ["C", "2i", 0.0557, 0.373, 0.7994], ["C", "2i", 0.0406, 0.863, 0.2646], ["C", "2i", 0.0568, 0.9891, 0.7839], ["C", "2i", 0.0844, 0.2167, 0.8023], ["C", "2i", 0.2069, 0.0926, 0.3414], ["C", "2i", 0.1967, 0.5774, 0.1148], ["C", "2i", 0.2228, 0.8338, 0.36], ["C", "2i", 0.2446, 0.1165, 0.8844], ["C", "2i", 0.3007, 0.949, 0.3956], ["C", "2i", 0.3396, 0.688, 0.4209], ["H", "2i", 0.0577, 0.7648, 0.7891], ["H", "2i", 0.0809, 0.4464, 0.6871], ["H", "2i", 0.2062, 0.3937, 0.8511], ["H", "2i", 0.2755, 0.1787, 0.3707], ["H", "2i", 0.3058, 0.8859, 0.9326], ["H", "2i", 0.3675, 0.1357, 0.9515], ["H", "2i", 0.3986, 0.4046, 0.0798], ["H", "2i", 0.4429, 0.9236, 0.4662], ["H", "2i", 0.4584, 0.4276, 0.4359], ["O", "2i", 0.2351, 0.4354, 0.1432], ["O", "2i", 0.3275, 0.5831, 0.3732], ["O", "2i", 0.3481, 0.6595, 0.0221], ["O", "2i", 0.4602, 0.675, 0.5314], ["N", "2i", 0.23, 0.9812, 0.873]], "relaxed_in": "r²SCAN+rVV10", "starting_structure": "a measured one from the Crystallography Open Database"}, "ground_state": {"method": "r²SCAN+rVV10", "program": "dft", "energy_above_hull_meV_per_atom": 176, "magnetic_order": "none"}, "notes_on_the_results": {"notes": ["The remaining notes are on the crystal's structure and ground state.", "Its volume ends 8% smaller than in the measured structure from which it began. The calculation leaves out thermal and zero-point expansion."]}, "run_times": {"this_property": ["r²SCAN+rVV10 single point with band energies, 6 runs (50 atoms, 24 k-points): from 11 s (bands at 1 k-point) to 56 s (bands at 320 k-points) on 16 vCPUs (Intel Xeon), summing to 3.0 min.", "BoltzTraP2, band interpolation and Boltzmann transport (50 atoms, 4 bands, 598 irreducible k-points): 5 s on 4 vCPUs (AMD EPYC).", "Together these used 49 vCPU-minutes."]}}